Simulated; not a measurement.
{"formula": "C10H10Cl6N2Pt", "space_group": "Ibam", "property": "Bader charges", "method": {"name": "r²SCAN+rVV10, with Bader's analysis of the density", "program": "our DFT code", "known_error": "In our tests on over 100 crystals, our DFT code's and VASP's mean charges of an element differed by 0.01 e in the median, and by about 0.3 e at most, in perchlorates, where our DFT code's match a calculation with all the electrons."}, "notes": ["Sites are numbered by element in the order of the structure's list, and are given only where an element's atoms differ by 0.05 e or more.", "A Bader charge is not an oxidation state: in a salt it's usually smaller, and in an alloy it also counts how the atoms share the space.", "Our own script averages the atoms' charges, and gives any maximum of the density on a bond between two like atoms of a non-metal or metalloid to those atoms.", "The values leave out spin–orbit coupling."], "caution": "The crystal's structure or ground state is in some doubt; see the notes after the results.", "values": {"mean_charges_e": {"N": -1.36, "H": 0.23, "Pt": 1.07, "C": 0.2, "Cl": -0.46}, "charges_of_unlike_sites_e": {"H1": 0.5, "H2": 0.18, "H3": 0.16, "C1": 0.0, "C2": 0.47, "C3": 0.04}, "mean_basin_volumes_Å3": {"N": 13.6, "H": 4.5, "Pt": 14.2, "C": 10.4, "Cl": 27.9}}, "structure": {"cell": {"a": 7.254, "b": 12.771, "c": 15.419}, "sites": [["N", "8g", 0, 0.2295, 0.25], ["H", "8g", 0, 0.1493, 0.25], ["H", "16k", 0.0967, 0.2309, 0.1234], ["H", "16k", 0.1012, 0.427, 0.118], ["Pt", "4c", 0, 0, 0], ["C", "8g", 0, 0.4424, 0.25], ["C", "16k", 0.0554, 0.2793, 0.1777], ["C", "16k", 0.0552, 0.3872, 0.1761], ["Cl", "8h", 0, 0, 0.151], ["Cl", "8j", 0.1522, 0.8389, 0], ["Cl", "8j", 0.2185, 0.5871, 0]], "relaxed_in": "r²SCAN+rVV10", "starting_structure": "a measured one from the Crystallography Open Database"}, "ground_state": {"method": "r²SCAN+rVV10", "program": "our DFT code", "energy_above_hull_meV_per_atom": 173, "magnetic_order": "none"}, "notes_on_the_results": {"notes": ["The remaining notes are on the crystal's structure and ground state.", "In our tests on crystals of molecules, so narrow a gap in r²SCAN+rVV10 was typically 25 to 40% narrower than HSE06's."]}, "run_times": {"this_property": ["Our DFT code, r²SCAN+rVV10 single point with Bader charges (58 atoms, 72 k-points): 45 s on 16 vCPUs (Intel Xeon)."]}}